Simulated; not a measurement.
{"formula": "C2H9NO6P2", "space_group": "P-1", "property": "lattice thermal conductivity", "of": {"temperature_K": 300}, "method": {"name": "harmonic phonons by finite displacements in r²SCAN+rVV10", "program": "Our DFT code for the forces and phonopy 4.13 for the interpolation, with our own scripts for the force constants and sums", "known_error": "In our tests of r²SCAN, 11 of 136 crystals with a measured structure had an imaginary mode, and in 7 crystals whose lowest mode was at 20i to 73i cm⁻¹, VASP's lay within 9 cm⁻¹ of it."}, "notes": ["The remaining notes are on the crystal's structure and ground state.", "The gap in r²SCAN+rVV10 is typically 20 to 30% too narrow, by our tests."], "caution": "Some of these results are doubtful; see the notes after them.", "structure": {"cell": {"a": 5.51, "b": 5.865, "c": 11.196, "alpha": 83.16, "beta": 82.23, "gamma": 76.93}, "sites": [["C", "2i", 0.1104, 0.8265, 0.6396], ["C", "2i", 0.2004, 0.6448, 0.7425], ["H", "1a", 0, 0, 0], ["H", "1e", 0.5, 0.5, 0], ["H", "2i", 0.0352, 0.3953, 0.8621], ["H", "2i", 0.0524, 0.0443, 0.3267], ["H", "2i", 0.0585, 0.7421, 0.5678], ["H", "2i", 0.0633, 0.5517, 0.2752], ["H", "2i", 0.1695, 0.3561, 0.1774], ["H", "2i", 0.2585, 0.9181, 0.6023], ["H", "2i", 0.338, 0.3536, 0.5138], ["H", "2i", 0.4543, 0.9288, 0.1956], ["P", "2i", 0.2852, 0.7785, 0.8684], ["P", "2i", 0.4631, 0.4199, 0.6812], ["O", "2i", 0.075, 0.9924, 0.8942], ["O", "2i", 0.2933, 0.5894, 0.9749], ["O", "2i", 0.3391, 0.2846, 0.6029], ["O", "2i", 0.3368, 0.4668, 0.3889], ["O", "2i", 0.4427, 0.7457, 0.2108], ["O", "2i", 0.4624, 0.1579, 0.1742], ["N", "2i", 0.0091, 0.4772, 0.2073]], "relaxed_in": "r²SCAN+rVV10", "starting_structure": "a measured one from the Crystallography Open Database"}, "values": {"conductivity_W_per_m_K": null}, "ground_state": {"method": "r²SCAN+rVV10", "program": "our DFT code", "energy_above_hull_meV_per_atom": 76, "magnetic_order": "none"}, "notes_on_the_results": {"notes": ["No conductivity was calculated, since the Boltzmann equation needs every phonon to be real.", "There are imaginary modes at 8 of the 8 wavevectors that were calculated. The lowest calculated mode is 737i cm⁻¹ at Γ. It has 75% of its kinetic energy on H and 16% on P. H moves furthest. So the crystal would distort at 0 K, unless zero-point motion prevents it. Heat can make such a structure stable, which harmonic phonons can't show."]}, "run_times": {"this_property": ["Our DFT code, r²SCAN+rVV10 single point, 556 runs: from 4 s (40 atoms, 32 k-points) to 37 s (80 atoms, 16 k-points) on 16 vCPUs, summing to 2.6 h.", "Our DFT code, r²SCAN DFPT permittivity and Born charges with their ground state (40 atoms, 32 k-points, further k-points of its own for the field's response): 25 s on 16 vCPUs (Intel Xeon).", "phonopy, phonon spectrum and thermal properties from given force constants (40 atoms): 19 s on 4 vCPUs (AMD EPYC).", "phonopy, phonon density of states from given force constants (40 atoms): 6 s on 4 vCPUs (AMD EPYC).", "Together these used 41 vCPU-hours."]}}